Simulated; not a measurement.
{"formula": "Ag2SiSe3", "space_group": "P2_1/c", "property": "point defect", "of": {"defect": "As on Se's site", "site": ["Se", "4e", 0.3448, 0.1772, 0.0239]}, "method": {"name": "r²SCAN supercell at one k-point, searched from several starting structures in PBEsol, corrected for its size, and set against HSE06's band edges", "program": "VASP 6.6.1, with our DFT code for the band edges and the permittivity, and pydefect 0.10.1 for the correction", "known_error": "Twenty-four acceptors' levels were 0.26 eV from measured ones on average, and mostly too deep; formation energies were 0.5 eV off for Schottky and Frenkel pairs, nearly all in halides, and a like calculation of neutral oxygen vacancies was 0.8 eV off."}, "notes": ["The remaining notes are on the crystal's structure and ground state.", "r²SCAN puts Cu's and Ag's filled d levels too high, so such a compound's gap is typically 0.6 to 1.1 eV too narrow, and can close."], "caution": "Some of these results are doubtful; see the notes after them.", "structure": {"cell": {"a": 6.865, "b": 6.967, "c": 13.838, "beta": 117.86}, "sites": [["Ag", "4e", 0.013, 0.1344, 0.3654], ["Ag", "4e", 0.266, 0.5412, 0.7605], ["Si", "4e", 0.341, 0.6551, 0.4993], ["Se", "4e", 0.0387, 0.7473, 0.8476], ["Se", "4e", 0.3448, 0.1772, 0.0239], ["Se", "4e", 0.3874, 0.6964, 0.1523]], "relaxed_in": "r²SCAN", "starting_structure": "a guess, made by putting other elements into another crystal's structure, and relaxing or resizing it with learned potentials"}, "values": {"host_band_gap_eV": 1.68, "stable_charges": [0, -1], "transition_levels": [{"charges": "0/-1", "above_valence_band_eV": 0.71, "below_conduction_band_eV": 0.97}], "formation_energy_with_fermi_level_at_valence_band_top_eV": {"+1": 1.44, "0": 0.86, "-1": 1.58}, "formation_energy_with_fermi_level_in_mid_gap_eV": 0.74, "growth_for_these_energies": {"favours_the_defect": "most", "chemical_potentials_from_elements_at_0_K_eV": {"As": 0.0, "Se": -0.54}, "in_equilibrium_with": ["the phases into which the crystal would decompose, in its place", "elemental Ag", "elemental As", "solid Ag₈SiSe₆ from Alexandria", "solid SiSe₂ (structure by analogy)"]}, "unpaired_electrons": {"0": 1, "-1": 0}, "capture_of_a_carrier": {"charge_before": 0, "captures": "electron", "zero_phonon_line_eV": 0.97, "relaxation_energy_eV": 0.23, "mean_phonon_energy_meV": 32, "huang_rhys_factor": 7.3, "classical_barrier_to_nonradiative_capture_eV": 0.58, "emission_peak_if_radiative_eV": 0.73, "emission_width_at_300_K_eV": 0.27}}, "ground_state": {"method": "r²SCAN", "program": "our DFT code", "energy_above_hull_meV_per_atom": 18, "magnetic_order": "none"}, "notes_on_the_results": {"notes": ["Charges from +1 to −1 were calculated, in a supercell of 48 atoms whose images lie 9.8 Å apart. There, at one mean-value k-point, away from Γ, VASP relaxed ten defect structures with PBEsol, and then, with r²SCAN, the best at each charge that the defect held. A relaxation stops, often at its first step in the second functional, once it is predicted to gain under 4 meV more in the first or 8 meV in the second, and that gain is counted. One that runs out of steps may have up to 50 meV left. The size correction (after Kumagai and Oba) uses a static permittivity of 10.3 to 12.2 by axis. Of three sites it is on the one that is lowest at a charge of −1, by 0.03 and 0.34 eV in PBEsol. Its other charges were started only there, and on another site its levels may differ.", "Aligned by the mean electrostatic potential, HSE06's valence-band top lies 0.39 eV below r²SCAN's, and its conduction-band bottom 0.18 eV above r²SCAN's, whose gap is 1.11 eV with the supercell's settings. Unless it is said below, a deep level stays put while those edges move, so its depth changes by that edge's shift.", "At a charge of −1, it has 2 Si at 2.32 Å and 1 Ag at 2.53 Å, where Se had 2 Si at 2.33 Å and 1 Ag at 2.66 Å. At a charge of 0, with one unpaired electron and 38% of the atoms' spin on one As, it has 2 Si at 2.35 Å and 1 Ag at 2.56 Å, where Se had 2 Si at 2.33 Å and 1 Ag at 2.66 Å.", "These energies put the crystal 18 meV per atom above its competing phases of other formulas, which is within the functional's error, so it is taken as level with them, which narrows the chemical potentials' range or fixes them.", "At a charge of 0 the defect can capture an electron from the conduction-band bottom, which frees 0.97 eV. The atoms then move, by 3.1 amu^½ Å in mass-weighted distance, and give 0.23 eV to phonons, so the emission peaks at 0.73 eV. Of that relaxation, 0.08 eV is the correction for the cell's size, mostly for the ions' polarisation beyond it. The motion and its forces are only those within the cell. By the forces that set off that motion, the phonons' mean energy is 32 meV, and so the Huang–Rhys factor is 7.3. That makes the band 0.20 eV wide at half its height in the cold, and 0.27 eV at 300 K. The two states' parabolas cross 0.58 eV up, which is the classical barrier to capture without light. Any error in HSE06's gap passes into these energies. Stiff modes rule the phonons' mean energy, so the Huang–Rhys factor is a lower bound. In our tests in GaN, this method's emission peaks were 0.15 to 0.9 eV too low.", "With the Fermi level less than 0.11 eV below the conduction-band bottom its energy is below zero, so it would form until it had pushed the Fermi level back.", "At a charge of +1, where it isn't stable, the last carriers may be the band's own, which only so small a cell holds near the defect. Only the nearest neighbours are listed, so longer bonds may be left out.", "The remaining notes are on the crystal's structure and ground state.", "An estimate puts this formula's other structure higher. It rests on a stored DFT result in our DFT code's r²SCAN+rVV10, shifted by a fit to the scale of our DFT code's r²SCAN. Only the shift depends on a structure that a learned potential relaxed."]}, "run_times": {"this_property": ["Our DFT code, r²SCAN single point (24 atoms, 18 k-points): 22 s on 4 vCPUs (AMD EPYC).", "Our DFT code, HSE06 single point with band energies (24 atoms, 36 k-points, bands at 3 k-points): 8.3 min on 32 vCPUs (AMD EPYC).", "Our DFT code, r²SCAN single point with band energies (24 atoms, 36 k-points, bands at 4 k-points): 13 s on 16 vCPUs (AMD EPYC).", "Our DFT code, r²SCAN DFPT Γ-point phonons, permittivity and Born charges with their ground state (24 atoms, 48 k-points, further k-points of its own for the field's response): 8.9 min on 16 vCPUs (AMD EPYC).", "pydefect, finite-size charge corrections, 15 runs: 2 to 4 s each on 4 vCPUs, summing to 39 s.", "Its runs, timed or not, include those on the perfect crystal, and any on an element, but not those behind its hull of competing phases."]}}